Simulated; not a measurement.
{"material": "amorphous SiO₂/largely crystalline HfO₂ with an oxide layer of 75% La and 25% Ga", "family": "dipole layers between amorphous silica and largely crystalline hafnia", "design": {"dopant": "La", "codopant": "Ga", "share": 25}, "added_cations_1e14_per_cm2": {"Ga": 1.81, "La": 5.44}, "method": "Learned potentials made this structure. NEP89 quenched the two films, and PET-MAD relaxed them, and then, with every mass set to 25 u, melted the middle of the stack at 5000 K, held it at 3200 K for 4.5 ps, cooled it to 1400 K in 9 ps and then to 100 K, and relaxed it. r²SCAN at 500 eV (PAW, Γ point, dipole correction) then relaxed it for up to 12 steps, towards 0.12 eV/Å. Atoms tagged 0 stayed where the potentials put them, and those tagged 2 moved as one body. The undoped stacks' and crystalline oxides' values were calculated beforehand in the DFT code, with the same PAW files. A threshold shift is the vacuum step of a blank, which is the same stack with a layer of HfO₂, less this stack's.", "check_against_measurements": "This method missed its check: for six elements, differences between mean shifts were 0.32 V off, where 0.25 was allowed and predicting no change gives 0.44. That supports a large change's direction, and not its size. The other quantities are unchecked. No measured shift was compared for Ga.", "limits": "There is no silicon channel, gate metal or fixed charge, and the layer was put at the interface by hand. The potentials have no explicit long-range electrostatics. PET-MAD's energies favour large dipoles more than r²SCAN's do, so it probably exaggerates differences between layers. The slab's free faces can set its gap. The melt's height is fixed by an assumed volume for each oxide, which the added thickness mostly repeats.", "note": "This is one small glass. Its step scatters from glass to glass by 0.6 to 1.2 V, depending on the layer, so only the mean of many is a prediction. A state's shares are as the DFT code divides it among the atoms, and another division would give other shares.", "zero_of_the_shifts": "The blank only adds HfO₂ to HfO₂, which should shift nothing, yet its vacuum step lies 0.26 ± 0.05 V from that of the stack with no layer, for an unknown cause. So the zero of these shifts is unsure by about that much, and those from the blank were mostly more negative than the measured ones.", "threshold_shift_of_all_cells_V": {"mean": -0.557, "standard_error": 0.062, "cells": 128, "mean_from_the_stack_with_no_layer": -0.292}, "r2SCAN": {"vacuum_step_hafnia_less_silica_eV": -1.984, "slab_gap_eV": 2.898, "highest_filled_state_shares": {"O": 0.96, "Si": 0.04, "Hf": 0.0, "Ga": 0.0, "La": 0.0}, "lowest_empty_state_shares": {"O": 0.39, "Si": 0.0, "Hf": 0.59, "Ga": 0.0, "La": 0.02}, "threshold_shift_V": 0.289, "largest_force_left_eV_per_angstrom": 0.046, "dopants": {"Ga": {"effective_coordination_number": 4.24, "oxygen_bond_angstrom": 1.883, "share_of_its_oxygens_on_Si": 0.38, "share_of_its_oxygens_on_Hf": 0.5}, "La": {"effective_coordination_number": 5.84, "oxygen_bond_angstrom": 2.463, "share_of_its_oxygens_on_Si": 0.48, "share_of_its_oxygens_on_Hf": 0.52}}, "Si_O_Si_bridges": 40, "oxygens_on_one_Si": 16, "O_O_bonds": 0}, "structure_from_the_learned_potentials": {"cell_angstrom": [10.5, 10.5, 29.0], "elements": "O O O O O Si Si O O O O O O O Si O O Si O O O Si Si Si Si O O Si O O O Si O Si O O O O O O O Si O O O Si O Si O O Si Si O O Si O Si O O Si Si O O O Si O Si O O Si O Si O O O O Hf Hf O Hf Hf O O O O O O O O Hf O O Hf Hf O Hf O Hf Hf O O O Hf O Hf Hf O Hf O Hf O O O O Hf O Hf Hf O Hf O Hf O Hf O O O O O O O O O O O O O O O Hf Hf Hf O O O O Ga O La La O O La O O O O O La O La Ga O La", "tags": "00010000110000011110000101110100111110010010011010111110110100111001111021121221221111122221212221111121122211212212122211121112221211222121211211111111111111111111", "positions_angstrom": [[8.595, 2.858, 5.009], [7.49, 2.323, 7.32], [4.572, 2.184, 7.604], [5.387, 6.557, 11.478], [8.938, 7.068, 8.261], [7.246, 3.088, 5.911], [4.482, 1.883, 6.015], [7.182, 4.684, 6.193], [6.252, 4.31, 10.135], [5.803, 10.224, 8.592], [0.291, 10.341, 7.674], [3.583, 8.041, 5.558], [9.866, 8.601, 5.968], [5.073, 6.066, 6.122], [10.054, 2.414, 5.612], [0.112, 3.74, 15.127], [2.623, 6.799, 11.457], [4.831, 0.976, 8.848], [3.511, 0.271, 9.652], [5.875, 2.416, 5.331], [7.478, 7.368, 6.159], [3.532, 6.531, 6.162], [8.811, 2.454, 8.242], [4.489, 7.035, 14.366], [6.568, 6.095, 6.696], [8.519, 3.946, 8.948], [1.736, 8.626, 9.865], [2.09, 1.726, 13.542], [2.935, 6.519, 7.682], [3.606, 5.262, 9.682], [10.207, 0.818, 5.274], [3.209, 9.513, 6.145], [1.341, 2.753, 12.542], [0.404, 9.983, 14.069], [4.033, 8.331, 13.474], [0.814, 1.037, 14.35], [9.047, 1.182, 9.185], [2.65, 5.409, 5.348], [6.499, 6.269, 8.317], [5.422, 1.866, 10.029], [4.184, 0.282, 5.77], [2.167, 3.931, 5.889], [1.112, 5.948, 9.466], [8.343, 9.506, 7.786], [10.048, 2.59, 7.222], [7.453, 5.136, 9.385], [4.714, 3.274, 12.16], [9.527, 10.202, 8.684], [8.941, 4.32, 12.639], [0.786, 3.398, 5.186], [4.031, 6.564, 10.643], [3.248, 9.658, 14.014], [9.561, 9.403, 10.061], [4.254, 8.037, 9.793], [1.33, 7.175, 10.54], [2.064, 4.099, 7.523], [3.164, 9.212, 9.323], [2.932, 0.434, 12.982], [1.741, 9.798, 5.55], [7.834, 3.15, 13.085], [8.673, 8.107, 6.992], [3.147, 9.31, 7.748], [0.025, 7.42, 11.472], [7.96, 6.201, 10.45], [9.613, 8.775, 11.552], [3.262, 2.797, 5.484], [2.335, 5.307, 8.594], [7.156, 2.48, 11.8], [10.329, 9.801, 12.58], [5.824, 3.021, 11.006], [8.085, 8.47, 11.929], [0.245, 10.005, 6.084], [3.984, 2.795, 23.924], [8.84, 2.135, 13.833], [5.816, 4.516, 18.457], [1.542, 2.795, 23.984], [4.128, 1.045, 19.85], [2.692, 4.544, 23.559], [9.192, 8.044, 21.97], [1.094, 10.286, 18.463], [0.103, 6.293, 22.46], [9.233, 9.799, 23.92], [9.729, 0.735, 18.242], [2.926, 3.182, 19.06], [1.731, 9.095, 14.345], [5.218, 9.862, 20.249], [5.334, 6.31, 20.404], [9.232, 2.798, 23.923], [6.791, 2.796, 23.977], [2.691, 1.044, 23.558], [6.472, 1.046, 22.159], [0.0, 6.194, 20.258], [7.938, 4.546, 23.551], [4.357, 4.611, 19.787], [1.542, 9.792, 23.983], [0.105, 2.796, 22.454], [9.194, 1.052, 21.966], [2.966, 2.621, 16.932], [6.333, 2.63, 17.499], [7.837, 6.801, 19.295], [10.062, 4.69, 18.029], [2.306, 0.496, 19.765], [2.691, 8.043, 23.56], [4.585, 1.344, 17.863], [9.597, 8.019, 16.306], [5.353, 6.296, 22.45], [6.467, 4.546, 22.16], [7.938, 8.045, 23.552], [2.785, 5.851, 19.097], [8.691, 0.664, 19.889], [3.944, 1.046, 21.972], [10.281, 8.49, 18.118], [6.791, 6.297, 23.976], [3.984, 9.798, 23.93], [9.457, 7.911, 19.837], [3.943, 8.05, 21.973], [6.151, 8.04, 19.744], [7.941, 1.046, 23.55], [1.22, 1.045, 22.168], [0.107, 9.794, 22.453], [5.114, 2.783, 20.397], [1.165, 4.421, 19.183], [4.869, 3.395, 16.131], [5.354, 2.796, 22.451], [1.559, 1.255, 17.092], [7.83, 3.749, 16.875], [0.013, 3.1, 20.236], [1.218, 4.547, 22.173], [1.544, 6.294, 23.991], [3.987, 6.296, 23.927], [10.386, 9.79, 20.327], [6.792, 9.797, 23.978], [4.009, 5.564, 13.882], [7.815, 9.381, 19.736], [9.189, 4.552, 21.968], [3.94, 4.55, 21.97], [9.233, 6.295, 23.932], [7.514, 2.149, 19.247], [1.22, 8.04, 22.171], [2.706, 7.099, 17.418], [5.353, 9.797, 22.454], [4.635, 3.753, 14.076], [9.801, 9.664, 15.193], [6.469, 8.047, 22.161], [7.711, 8.252, 16.687], [0.993, 6.813, 16.441], [0.151, 5.133, 16.287], [7.134, 1.08, 16.518], [8.386, 4.393, 19.695], [9.402, 1.889, 16.196], [2.46, 8.929, 17.859], [2.982, 2.559, 14.64], [7.427, 6.316, 12.635], [4.072, 10.264, 15.229], [1.872, 4.292, 17.094], [6.694, 3.958, 13.945], [3.933, 7.163, 15.887], [5.318, 7.836, 18.035], [6.855, 6.022, 16.664], [9.088, 6.182, 15.683], [6.88, 8.378, 9.59], [10.352, 3.367, 13.377], [6.103, 7.021, 14.552], [5.741, 9.718, 16.592]]}, "structure_after_r2SCAN": {"cell_angstrom": [10.5, 10.5, 29.0], "elements": "O O O O O Si Si O O O O O O O Si O O Si O O O Si Si Si Si O O Si O O O Si O Si O O O O O O O Si O O O Si O Si O O Si Si O O Si O Si O O Si Si O O O Si O Si O O Si O Si O O O O Hf Hf O Hf Hf O O O O O O O O Hf O O Hf Hf O Hf O Hf Hf O O O Hf O Hf Hf O Hf O Hf O O O O Hf O Hf Hf O Hf O Hf O Hf O O O O O O O O O O O O O O O Hf Hf Hf O O O O Ga O La La O O La O O O O O La O La Ga O La", "tags": "00010000110000011110000101110100111110010010011010111110110100111001111021121221221111122221212221111121122211212212122211121112221211222121211211111111111111111111", "positions_angstrom": [[8.595, 2.858, 5.009], [7.49, 2.323, 7.32], [4.572, 2.184, 7.604], [5.369, 6.556, 11.506], [8.938, 7.068, 8.261], [7.246, 3.088, 5.911], [4.482, 1.883, 6.015], [7.182, 4.684, 6.193], [6.251, 4.322, 10.157], [5.821, 10.274, 8.653], [0.291, 10.341, 7.674], [3.583, 8.041, 5.558], [9.866, 8.601, 5.968], [5.073, 6.066, 6.122], [10.054, 2.414, 5.612], [0.129, 3.916, 15.176], [2.616, 6.802, 11.467], [4.818, 1.01, 8.881], [3.498, 0.273, 9.655], [5.875, 2.416, 5.331], [7.478, 7.368, 6.159], [3.532, 6.531, 6.162], [8.811, 2.454, 8.242], [4.509, 7.151, 14.413], [6.568, 6.095, 6.696], [8.507, 3.943, 8.956], [1.74, 8.624, 9.864], [2.122, 1.85, 13.613], [2.935, 6.519, 7.682], [3.603, 5.268, 9.687], [10.207, 0.818, 5.274], [3.209, 9.513, 6.145], [1.382, 2.896, 12.628], [0.43, 10.085, 14.088], [4.054, 8.443, 13.515], [0.83, 1.143, 14.382], [9.041, 1.181, 9.182], [2.65, 5.409, 5.348], [6.499, 6.269, 8.317], [5.335, 1.918, 10.09], [4.184, 0.282, 5.77], [2.167, 3.931, 5.889], [1.11, 5.952, 9.47], [8.343, 9.506, 7.786], [10.048, 2.59, 7.222], [7.444, 5.138, 9.385], [4.697, 3.37, 12.223], [9.527, 10.202, 8.684], [8.934, 4.376, 12.648], [0.786, 3.398, 5.186], [4.023, 6.566, 10.652], [3.282, 9.78, 14.062], [9.59, 9.42, 10.067], [4.254, 8.041, 9.804], [1.329, 7.181, 10.543], [2.064, 4.099, 7.523], [3.164, 9.214, 9.322], [2.97, 0.566, 13.043], [1.741, 9.798, 5.55], [7.831, 3.216, 13.124], [8.673, 8.107, 6.992], [3.147, 9.31, 7.748], [0.039, 7.455, 11.492], [7.949, 6.216, 10.443], [9.644, 8.823, 11.568], [3.262, 2.797, 5.484], [2.335, 5.307, 8.594], [7.117, 2.516, 11.87], [10.367, 9.851, 12.598], [5.79, 3.066, 11.057], [8.116, 8.522, 11.949], [0.245, 10.005, 6.084], [4.102, 3.068, 24.029], [8.85, 2.235, 13.901], [5.908, 4.757, 18.531], [1.66, 3.067, 24.09], [4.202, 1.306, 19.962], [2.809, 4.817, 23.664], [9.309, 8.316, 22.075], [1.185, 10.512, 18.555], [0.221, 6.566, 22.565], [9.35, 10.072, 24.025], [9.826, 0.984, 18.341], [3.034, 3.4, 19.154], [1.766, 9.218, 14.394], [5.311, 10.133, 20.36], [5.441, 6.554, 20.508], [9.349, 3.071, 24.028], [6.908, 3.069, 24.082], [2.808, 1.316, 23.663], [6.589, 1.319, 22.264], [0.103, 6.465, 20.354], [8.055, 4.818, 23.656], [4.46, 4.859, 19.875], [1.66, 10.065, 24.088], [0.223, 3.068, 22.559], [9.312, 1.325, 22.072], [3.055, 2.788, 17.013], [6.414, 2.838, 17.599], [7.926, 7.067, 19.42], [10.121, 4.893, 18.132], [2.397, 0.715, 19.863], [2.808, 8.315, 23.665], [4.667, 1.556, 17.97], [9.654, 8.184, 16.408], [5.471, 6.569, 22.555], [6.585, 4.819, 22.265], [8.056, 8.318, 23.657], [2.878, 6.056, 19.153], [8.8, 0.926, 19.99], [4.061, 1.319, 22.078], [10.328, 8.74, 18.203], [6.909, 6.569, 24.081], [4.102, 10.071, 24.035], [9.547, 8.172, 19.94], [4.06, 8.323, 22.078], [6.233, 8.299, 19.844], [8.058, 1.319, 23.655], [1.337, 1.318, 22.274], [0.224, 10.066, 22.558], [5.22, 3.046, 20.498], [1.256, 4.632, 19.253], [4.93, 3.574, 16.204], [5.471, 3.068, 22.556], [1.658, 1.418, 17.154], [7.885, 3.924, 16.894], [0.122, 3.351, 20.349], [1.335, 4.819, 22.278], [1.662, 6.566, 24.096], [4.104, 6.569, 24.032], [10.484, 10.049, 20.428], [6.91, 10.069, 24.083], [3.967, 5.684, 13.981], [7.905, 9.656, 19.847], [9.306, 4.824, 22.073], [4.058, 4.822, 22.075], [9.35, 6.568, 24.036], [7.63, 2.42, 19.35], [1.337, 8.313, 22.276], [2.806, 7.322, 17.505], [5.47, 10.069, 22.559], [4.643, 3.883, 14.131], [9.826, 9.763, 15.213], [6.587, 8.32, 22.266], [7.755, 8.416, 16.738], [1.067, 6.98, 16.594], [0.222, 5.294, 16.366], [7.196, 1.255, 16.665], [8.47, 4.669, 19.803], [9.448, 2.057, 16.259], [2.515, 9.134, 17.941], [3.02, 2.668, 14.724], [7.448, 6.364, 12.621], [4.117, 10.381, 15.276], [1.902, 4.421, 17.17], [6.698, 4.044, 13.977], [4.029, 7.338, 15.962], [5.357, 8.087, 18.162], [6.906, 6.181, 16.677], [9.166, 6.348, 15.784], [6.88, 8.387, 9.595], [10.368, 3.494, 13.43], [6.128, 7.075, 14.546], [5.791, 9.908, 16.66]]}, "run_times": ["melt and quench of 2 cells with the learned potential PET-MAD, 64 runs (164 atoms): 2,234 to 7,259 s each on 4 vCPUs (AMD EPYC, Intel Xeon).", "r²SCAN relaxation, 128 runs (164 atoms): 120 to 1,363 s each on 16 vCPUs (AMD EPYC, Intel Xeon).", "HSE06 single point, 4 runs (164 atoms): 431 to 812 s each on 16 vCPUs (AMD EPYC, Intel Xeon)."]}